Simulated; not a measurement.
{"formula": "CrN", "space_group": "Fm-3m", "property": "the elastic constants, and the bulk, shear and Young's moduli, in HSE06", "method": {"name": "small strains in HSE06, starting from the crystal as relaxed in HSE06", "program": "dft", "run_in": "HSE06", "as_run": ["The DFT code strained the relaxed crystal in HSE06. Its stresses aren't corrected for its coarse k-mesh, since r²SCAN may not hold this insulator's state."], "in_general": "The crystal is relaxed in HSE06, with D3 dispersion if its ground state is in HSE06+D3 or has layers, chains or molecules, and strained slightly along each independent direction, in its magnetic order. Each cell's atoms are relaxed on a coarse k-mesh, and r²SCAN's change of stress on a fine one corrects for that, except in magnetic, correlated or nearly gapless insulators. The moduli are Hill's means at 0 K. The DFT code relaxes the crystal and each strained cell's atoms, and gives the stresses. Our own scripts combine them and fit the constants."}, "notes": ["The DFT code strained the relaxed crystal in HSE06. Its stresses aren't corrected for its coarse k-mesh, since r²SCAN may not hold this insulator's state."], "values": {"bulk_modulus_in_HSE06_in_GPa": 277, "shear_modulus_in_HSE06_in_GPa": 211, "Young's_modulus_in_HSE06_in_GPa": 504}, "structure": {"cell": {"a": 4.141}, "sites": [["Cr", "4a", 0, 0, 0], ["N", "4b", 0.5, 0.5, 0.5]], "relaxed_in": "HSE06", "starting_structure": "a measured one from the Crystallography Open Database"}, "notes_on_the_results": {"notes": ["Elastic constants in GPa (atoms relaxed under strains of about 1%, averaged over magnetic domains): C₁₁ = 636, C₁₂ = 97.0, C₄₄ = 178.", "A polycrystal, by Hill's mean: bulk modulus 277 GPa, shear modulus 211 GPa, Young's modulus 504 GPa, Poisson's ratio 0.20."]}, "run_times": {"this_calculation": ["HSE06 relaxation in a fixed cell for the elastic constants, 7 runs (8 atoms, 108 k-points, spin-polarised): from 70 s (3 steps) to 4.3 min (5 steps) on 16 vCPUs (Intel Xeon), summing to 19 min."]}}